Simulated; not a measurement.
{"formula": "SrIrIn6", "space_group": "Pmma", "property": "Bader charges", "method": {"name": "r²SCAN, with Bader's analysis of the density", "program": "our DFT code", "known_error": "In our tests on over 100 crystals, our DFT code's and VASP's mean charges of an element differed by 0.01 e in the median, and by about 0.3 e at most, in perchlorates, where our DFT code's match a calculation with all the electrons."}, "notes": ["Sites are numbered by element in the order of the structure's list, and are given only where an element's atoms differ by 0.05 e or more.", "A Bader charge is not an oxidation state: in a salt it's usually smaller, and in an alloy it also counts how the atoms share the space.", "Our own script averages the atoms' charges, and gives any maximum of the density on a bond between two like atoms of a non-metal or metalloid to those atoms.", "Electrons between the atoms, as in an electride, count as an atom's unless the density has a maximum there.", "The values leave out spin–orbit coupling."], "structure": {"cell": {"a": 8.554, "b": 4.376, "c": 10.613}, "sites": [["Sr", "2e", 0.25, 0, 0.2937], ["Ir", "2e", 0.25, 0, 0.8579], ["In", "2a", 0, 0, 0], ["In", "2d", 0, 0.5, 0.5], ["In", "2e", 0.25, 0, 0.6021], ["In", "2f", 0.25, 0.5, 0.0428], ["In", "4j", 0.0612, 0.5, 0.7802]], "relaxed_in": "r²SCAN", "starting_structure": "a calculated one from the Open Quantum Materials Database"}, "values": {"mean_charges_e": {"Sr": 1.35, "Ir": -1.38, "In": 0.0}, "charges_of_unlike_sites_e": {"In1": 0.32, "In2": -0.32, "In3": -0.04, "In4": -0.08, "In5": 0.07}, "mean_basin_volumes_Å3": {"Sr": 21.2, "Ir": 23.7, "In": 25.6}}, "ground_state": {"method": "r²SCAN", "program": "our DFT code", "energy_above_hull_meV_per_atom": 0, "magnetic_order": "none"}, "run_times": {"this_property": ["Our DFT code, r²SCAN single point with Bader charges (16 atoms, 240 k-points): 17 s on 16 vCPUs (AMD EPYC)."]}}